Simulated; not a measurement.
{"formula": "AgPdBr4", "space_group": "C2/c", "property": "relaxed structure and formation energy", "method": {"name": "r²SCAN+rVV10", "program": "dft", "known_error": "On layered crystals in our tests, it missed measured formation enthalpies by 0.08 eV per atom and volumes by 1.9% on average. Its competing phases and elements may have used any of our builds. Put on one zero, their energies agreed within 0.13 meV per atom in nine of ten, but about one magnetic run in fifty ended in another state."}, "notes": ["The hull is built from a list of measured and predicted phases of these elements, in the same method. Most of those were relaxed by a learned potential and then loosely by DFT, which in a few left the potential's cell as it was.", "In our tests the cohesive energies of 22 transition metals missed by 0.4 eV per atom on average, and a compound carries its elements' errors in proportion.", "A label such as Br1 counts that element's sites, in the structure's order.", "The formation energy is relative to fcc Ag, fcc Pd (ferromagnetic in r²SCAN+rVV10, unlike the real metal; the moments lower that metal by about 10 meV per Pd atom) and solid Br₂.", "Our list of phases has no other structure of this formula, so none was compared.", "Without a U, the gap in r²SCAN+rVV10 of a compound with moments on an open d shell can be several times too narrow.", "r²SCAN+rVV10 can choose the wrong magnetic order, or give one to a crystal that really has none."], "structure": {"cell": {"a": 15.851, "b": 3.878, "c": 11.953, "beta": 122.6}, "sites": [["Ag", "4e", 0, 0.2188, 0.25], ["Pd", "4c", 0.25, 0.25, 0], ["Br", "8f", 0.0779, 0.2562, 0.9576], ["Br", "8f", 0.2012, 0.2965, 0.3269]], "relaxed_in": "r²SCAN+rVV10", "before_relaxation": {"source": "a calculated one from the Alexandria database", "space_group": "P-1", "cell": {"a": 4.543, "b": 8.725, "c": 10.205, "alpha": 85.76, "beta": 86.75, "gamma": 76.1}, "sites": [["Ag", "2i", 0.1086, 0.2653, 0.2519], ["Pd", "1a", 0, 0, 0], ["Pd", "1h", 0.5, 0.5, 0.5], ["Br", "2i", 0.19, 0.7171, 0.967], ["Br", "2i", 0.1923, 0.447, 0.6967], ["Br", "2i", 0.3038, 0.9655, 0.1954], ["Br", "2i", 0.4891, 0.7683, 0.5646]]}}, "values": {"formation_energy_eV_per_atom": -0.356, "energy_above_hull_meV_per_atom": 28, "cohesive_energy_eV_per_atom": 2.61, "band_gap_eV": 0.18, "gap_is_direct": false, "least_direct_gap_eV": 0.34, "density_g_per_cm3": 5.73, "volume_Å3_per_atom": 25.79, "magnetic_order": "antiferromagnetic", "kind_of_order_is_decided_in_this_method": true, "net_moment_μB_per_formula_unit": 0.0, "dimensions_of_bonding": 2, "is_polar": false, "nearest_neighbours_Å": {"Pd–Br": 2.49, "Ag–Br": 2.79}, "neighbours": {"Ag": "6 Br (2 at 2.79, 2 at 2.82 and 2 at 2.92 Å) [AgBr₆ octahedron, angles 76 to 104°]", "Pd": "6 Br (2 at 2.49, 2 at 2.50 and 2 at 2.77 Å)", "Br1": "1 Pd at 2.49 Å and 2 Ag at 2.79 and 2.92 Å", "Br2": "2 Pd at 2.50 and 2.77 Å and 1 Ag at 2.82 Å"}, "shortest_distances_of_other_pairs_Å": {"Ag–Ag": 3.88, "Pd–Pd": 3.88, "Ag–Pd": 3.9}, "lowest_mixture_of_other_formulas": [{"formula": "Pd3Br8", "space_group": "P4_32_12", "share_of_atoms": 0.524, "formation_energy_eV_per_atom": -0.371, "structure_is_by_analogy": true}, {"formula": "Ag5Br6", "space_group": "C2/m", "share_of_atoms": 0.262, "formation_energy_eV_per_atom": -0.418, "structure_is_from": "Alexandria"}, {"formula": "Ag2PdBr6", "space_group": "R-3", "share_of_atoms": 0.214, "formation_energy_eV_per_atom": -0.377, "structure_is_from": "our own calculations"}], "energy_above_that_mixture_meV_per_atom": 28}, "notes_on_the_results": {"notes": ["DFT reaches this structure both by itself and after a learned potential has taken the relaxation's first steps. No distortion of lower symmetry was looked for, except any that an order of spins or orbitals brings, so the crystal may be unstable against one.", "The crystal's relaxation began in space group P-1 with 12 atoms in the primitive cell, and ended within 0.03 Å of the higher symmetry of space group C2/c.", "Through its 6 Br, Ag shares edges with 2 Ag and 4 Pd. Through its 6 Br, Pd shares edges with 4 Ag and 2 Pd.", "The strongest bonds, judged by their lengths, form layers, and the shortest contact between those is Br–Br at 3.55 Å.", "The band gap is indirect, from the zone-boundary point k = (1, 0, 0) to a point near k = (0.15, 0.23, −0.56). The least direct gap lies at a point near k = (0.94, 0.19, −0.57). Here k is in the reciprocal axes of the conventional cell."]}, "run_times": {"relaxation_and_ground_state": ["The learned potential PET-MAD, first guess at the structure, which DFT may not use (12 atoms): 19 s on 4 vCPUs (AMD EPYC).", "r²SCAN+rVV10 single point, 34 runs: from 7 s (12 atoms, 80 k-points, light settings) to 58 s (24 atoms, 32 k-points, spin-polarised, light settings) on 16 vCPUs, summing to 9.6 min.", "r²SCAN+rVV10 relaxation, 21 runs: from 4 s (12 atoms, 56 k-points, 2 steps) to 3.8 min (24 atoms, 80 k-points, spin-polarised, 9 steps) on 16 vCPUs, summing to 19 min.", "r²SCAN+rVV10 single point with band energies, 3 runs (12 atoms, 140 k-points, spin-polarised): from 33 s (bands at 99 k-points) to 54 s (bands at 262 k-points) on 16 vCPUs (Intel Xeon), summing to 2.0 min.", "Together these used 8.2 vCPU-hours."]}}